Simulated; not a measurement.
{"formula": "FeS2", "space_group": "Pa-3", "property": "relaxed structure and ground state", "method": {"name": "vdW-DF3-opt2", "program": "VASP 6.6.1", "in_general": "The crystal is relaxed with density functional theory in VASP, a plane-wave PAW code, using vdW-DF3-opt2, a nonlocal van der Waals functional, with spin. DFT starts from a learned potential's guess (PET-MAD or PET-OMat) where that lies near the starting structure, and from the starting structure too where the guess goes far. A few collinear magnetic orders are tried wherever a moment survives, and the relaxation keeps the starting symmetry unless such an order lowers it. All this is at 0 K, for perfectly ordered crystals, without zero-point energy, spin–orbit coupling or a Hubbard U. VASP gives the energies, forces and stresses, and our own optimiser moves the atoms and the cell, with the stress corrected for the finite cutoff."}, "values": {"volume_Å3_per_atom": 12.97, "density_g_per_cm3": 5.12, "formation_energy_eV_per_atom": -0.687, "band_gap_eV": 0.33, "least_direct_gap_eV": 0.4, "magnetic_order": "none"}, "structure": {"cell": {"a": 5.38}, "sites": [["Fe", "4a", 0, 0, 0], ["S", "8c", 0.3819, 0.3819, 0.3819]], "relaxed_in": "vdW-DF3-opt2", "starting_structure": "a measured one from the Crystallography Open Database", "before_relaxation": {"space_group": "Pa-3", "cell": {"a": 5.418}, "sites": [["Fe", "4a", 0, 0, 0], ["S", "8c", 0.3848, 0.3848, 0.3848]]}}, "measured": ["Measured at 295 K: a = 5.418 Å (Zuñiga-Puelles et al., Dalton Transactions, 2019; COD 7700358). The relaxed volume is 2.1% smaller. In the measured cell, the relaxed fractional coordinates put every atom within 0.03 Å of its measured place."], "notes_on_the_results": {"notes": ["Relaxed FeS₂: space group Pa-3, 12 atoms in the primitive cell, 12.97 Å³ per atom, 5.12 g/cm³", "Neighbours: Fe has 6 S at 2.24 Å [FeS₆ octahedron, angles 85 to 95°]. S has 1 S at 2.20 Å and 3 Fe at 2.24 Å. The shortest Fe–Fe distance is 3.80 Å.", "Formation energy: −0.687 eV per atom, from ferromagnetic bcc Fe (space group Im-3m) and orthorhombic S₈ (space group Fddd).", "Magnetism: no moments. No lower state came from starting with parallel or opposed spins.", "Band gap (vdW-DF3-opt2): 0.33 eV, indirect, from a point near k = (0.43, 0, 0) to Γ. The least direct gap is 0.40 eV, at Γ. Here k is in the reciprocal axes of the conventional cell."]}, "run_times": {"this_calculation": ["VASP, vdW-DF3-opt2 single point, 7 runs (12 atoms): from 22 s (54 k-points, light settings) to 2.7 min (128 k-points, spin-polarised, light settings) on 16 vCPUs (AMD EPYC), summing to 7.0 min.", "VASP, vdW-DF3-opt2 single point, 3 runs (24 atoms, spin-polarised, light settings): from 4.5 min (4×4×4 k-mesh) to 6.4 min (64 k-points) on 32 vCPUs (AMD EPYC), summing to 16 min.", "The learned potential PET-OMat, finite-difference Hessian to precondition DFT's relaxation (12 atoms): 13 s on 4 vCPUs (AMD EPYC).", "VASP, vdW-DF3-opt2 relaxation (12 atoms, 54 k-points, 3 steps): 81 s on 16 vCPUs (Intel Xeon).", "VASP, vdW-DF3-opt2 single point with band energies (12 atoms, 128 k-points, bands at 71 k-points): 2.7 min on 16 vCPUs (AMD EPYC).", "Together these used 12 vCPU-hours."]}}